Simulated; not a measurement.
{"material": "amorphous SiO₂/largely crystalline HfO₂ with an oxide layer of 75% Sr and 25% Sn", "family": "dipole layers between amorphous silica and largely crystalline hafnia", "design": {"dopant": "Sr", "codopant": "Sn", "share": 25}, "added_cations_1e14_per_cm2": {"Sn": 1.81, "Sr": 5.44}, "method": "Learned potentials made this structure. NEP89 quenched the two films, and PET-MAD relaxed them, and then, with every mass set to 25 u, melted the middle of the stack at 5000 K, held it at 3200 K for 4.5 ps, cooled it to 1400 K in 9 ps and then to 100 K, and relaxed it. r²SCAN at 500 eV (PAW, Γ point, dipole correction) then relaxed it for up to 12 steps, towards 0.12 eV/Å. Atoms tagged 0 stayed where the potentials put them, and those tagged 2 moved as one body. The undoped stacks' and crystalline oxides' values were calculated beforehand in the DFT code, with the same PAW files. A threshold shift is the vacuum step of a blank, which is the same stack with a layer of HfO₂, less this stack's.", "check_against_measurements": "This method missed its check: for six elements, differences between mean shifts were 0.32 V off, where 0.25 was allowed and predicting no change gives 0.44. That supports a large change's direction, and not its size. The other quantities are unchecked. No measured shift was compared for Sn. Measured with Sr alone, in other stacks: the most negative of five caps of unknown dose (Kirsch et al., Applied Physics Letters, 2008), whose shifts were 0.25 to 0.6 V in size (Sivasubramani et al., VLSI Symposium 2007).", "limits": "There is no silicon channel, gate metal or fixed charge, and the layer was put at the interface by hand. The potentials have no explicit long-range electrostatics. PET-MAD's energies favour large dipoles more than r²SCAN's do, so it probably exaggerates differences between layers. The slab's free faces can set its gap. The melt's height is fixed by an assumed volume for each oxide, which the added thickness mostly repeats.", "note": "This is one small glass. Its step scatters from glass to glass by 0.6 to 1.2 V, depending on the layer, so only the mean of many is a prediction. A state's shares are as the DFT code divides it among the atoms, and another division would give other shares.", "zero_of_the_shifts": "The blank only adds HfO₂ to HfO₂, which should shift nothing, yet its vacuum step lies 0.26 ± 0.05 V from that of the stack with no layer, for an unknown cause. So the zero of these shifts is unsure by about that much, and those from the blank were mostly more negative than the measured ones.", "threshold_shift_of_all_cells_V": {"mean": -0.89, "standard_error": 0.088, "cells": 121, "mean_from_the_stack_with_no_layer": -0.623}, "r2SCAN": {"vacuum_step_hafnia_less_silica_eV": -0.288, "slab_gap_eV": 3.106, "highest_filled_state_shares": {"O": 0.94, "Si": 0.0, "Hf": 0.02, "Sn": 0.02, "Sr": 0.01}, "lowest_empty_state_shares": {"O": 0.62, "Si": 0.03, "Hf": 0.04, "Sn": 0.27, "Sr": 0.05}, "threshold_shift_V": -0.508, "largest_force_left_eV_per_angstrom": 0.295, "dopants": {"Sn": {"effective_coordination_number": 3.89, "oxygen_bond_angstrom": 1.954, "share_of_its_oxygens_on_Si": 0.14, "share_of_its_oxygens_on_Hf": 0.43}, "Sr": {"effective_coordination_number": 4.9, "oxygen_bond_angstrom": 2.469, "share_of_its_oxygens_on_Si": 0.24, "share_of_its_oxygens_on_Hf": 0.62}}, "Si_O_Si_bridges": 46, "oxygens_on_one_Si": 4, "O_O_bonds": 0}, "structure_from_the_learned_potentials": {"cell_angstrom": [10.5, 10.5, 29.0], "elements": "O Si O O Si O O O Si O O O Si Si O O Si O O Si Si Si O O O O O O O Si Si O O Si O Si Si O Si O O O O O O O Si O O Si O Si O Si O Si O O O Si O O O Si O O Si Si O O O O O O Hf O O Hf O Hf O Hf O O Hf O O O O O O Hf O O Hf Hf O O Hf O Hf O O O O O O Hf Hf Hf O Hf O Hf Hf O Hf O O O O Hf O O O Hf Hf O O Hf O O O Hf O O Hf O O O Hf O O O O Sn Sr O O O O O O O Sr Sr Sn O Sr Sr O Sr", "tags": "111010011110011110000000011011011100110100001000111110100110100100001011222122221211212122112121111122112111112221121122112212211222121112221221111111111111111111", "positions_angstrom": [[0.374, 8.452, 12.301], [9.726, 9.526, 11.968], [5.974, 6.145, 9.137], [5.727, 4.44, 7.29], [4.974, 8.637, 11.459], [9.86, 3.636, 5.891], [4.069, 10.345, 7.629], [7.92, 7.6, 10.521], [0.727, 1.6, 11.85], [6.816, 3.826, 9.676], [5.975, 7.527, 12.23], [3.89, 1.062, 5.287], [5.192, 7.603, 6.075], [6.054, 0.872, 10.788], [0.843, 4.644, 9.904], [3.231, 5.742, 9.071], [1.615, 5.957, 9.241], [2.062, 2.992, 5.639], [9.553, 6.292, 6.049], [6.739, 4.906, 8.448], [4.602, 10.347, 6.084], [10.162, 10.208, 6.516], [0.714, 2.523, 7.827], [4.682, 3.587, 5.202], [3.867, 2.398, 7.545], [8.048, 6.416, 13.087], [2.276, 1.282, 12.253], [0.279, 1.008, 5.719], [8.859, 2.235, 8.973], [8.524, 8.638, 9.386], [3.622, 2.554, 5.926], [2.354, 6.692, 12.873], [4.942, 1.466, 11.832], [7.615, 7.638, 12.139], [6.201, 0.14, 6.251], [4.479, 6.776, 8.918], [1.149, 7.044, 11.941], [0.548, 1.497, 10.256], [4.22, 1.172, 8.571], [3.233, 1.256, 9.846], [7.399, 4.626, 5.314], [4.439, 8.884, 5.377], [8.222, 4.952, 7.762], [5.248, 6.187, 5.28], [5.704, 1.255, 9.245], [1.017, 6.368, 7.756], [5.783, 4.693, 5.698], [9.318, 7.638, 8.384], [0.035, 5.813, 12.09], [0.013, 4.419, 11.311], [6.095, 9.782, 10.961], [3.452, 2.0, 11.3], [10.158, 0.539, 12.485], [8.778, 4.847, 6.215], [8.34, 9.022, 12.69], [7.301, 9.563, 6.754], [8.658, 9.953, 5.975], [0.495, 3.154, 12.252], [4.01, 9.152, 12.577], [10.303, 7.266, 7.14], [7.397, 1.773, 11.152], [10.142, 0.188, 8.071], [4.367, 7.405, 7.445], [8.068, 2.914, 10.169], [7.586, 9.566, 8.357], [0.325, 8.695, 6.486], [10.347, 1.604, 8.838], [0.586, 2.57, 6.211], [8.966, 3.944, 11.017], [6.732, 8.081, 6.352], [9.395, 9.63, 10.364], [4.409, 7.913, 10.1], [8.736, 9.41, 21.783], [5.237, 6.687, 21.982], [1.738, 8.162, 23.368], [9.549, 4.334, 14.757], [3.479, 1.766, 23.792], [10.484, 0.325, 22.262], [5.23, 4.158, 21.786], [10.484, 5.574, 22.269], [3.753, 1.847, 16.148], [5.239, 8.161, 23.373], [0.873, 10.047, 15.007], [0.022, 0.111, 20.102], [6.985, 0.323, 22.269], [3.351, 8.122, 19.646], [6.983, 1.763, 23.797], [5.558, 4.97, 17.836], [10.487, 9.457, 23.735], [1.735, 6.687, 21.98], [10.295, 6.896, 15.977], [0.137, 1.384, 18.102], [1.734, 1.438, 21.976], [5.145, 2.576, 18.188], [8.731, 2.91, 23.373], [1.717, 9.238, 19.617], [3.433, 0.125, 20.114], [7.191, 6.538, 16.016], [6.822, 1.225, 18.227], [6.026, 3.622, 14.391], [1.731, 2.909, 23.369], [6.99, 9.457, 23.745], [3.112, 8.127, 15.69], [3.696, 4.812, 15.781], [3.486, 7.017, 23.792], [5.13, 0.026, 18.129], [3.44, 2.784, 19.896], [5.174, 4.006, 19.648], [5.075, 3.395, 16.119], [10.371, 6.635, 18.537], [10.483, 1.762, 23.793], [3.485, 5.574, 22.267], [8.736, 6.688, 21.981], [3.444, 1.418, 18.312], [1.761, 4.014, 19.602], [8.734, 1.44, 21.98], [8.716, 4.024, 19.726], [10.451, 5.344, 20.186], [3.489, 9.46, 23.744], [10.488, 7.015, 23.796], [10.332, 2.845, 19.513], [8.883, 9.401, 19.667], [5.242, 9.408, 21.787], [5.235, 1.436, 21.983], [7.212, 2.707, 19.576], [8.738, 8.161, 23.37], [6.984, 5.573, 22.27], [10.215, 2.115, 16.409], [1.426, 5.325, 18.08], [3.484, 0.324, 22.266], [6.974, 4.206, 23.747], [1.741, 9.408, 21.782], [8.754, 0.342, 18.186], [5.231, 2.911, 23.372], [6.981, 10.228, 20.076], [0.036, 8.057, 20.016], [5.037, 9.223, 19.671], [8.725, 4.16, 21.789], [6.989, 7.013, 23.798], [1.731, 4.158, 21.786], [7.064, 6.37, 18.025], [10.477, 4.205, 23.743], [3.48, 4.208, 23.744], [6.973, 5.34, 20.09], [3.534, 5.255, 20.036], [8.753, 6.048, 14.944], [4.206, 6.708, 14.203], [1.234, 8.057, 17.866], [3.534, 3.56, 11.405], [1.776, 0.114, 18.058], [6.917, 2.005, 16.472], [8.842, 5.196, 18.084], [1.842, 2.694, 18.009], [8.565, 7.796, 18.464], [3.555, 6.586, 17.757], [3.183, 0.006, 14.44], [1.164, 8.397, 15.895], [5.773, 7.743, 18.58], [8.501, 2.23, 14.8], [1.292, 3.963, 15.923], [1.405, 7.154, 10.314], [5.707, 4.086, 12.167]]}, "structure_after_r2SCAN": {"cell_angstrom": [10.5, 10.5, 29.0], "elements": "O Si O O Si O O O Si O O O Si Si O O Si O O Si Si Si O O O O O O O Si Si O O Si O Si Si O Si O O O O O O O Si O O Si O Si O Si O Si O O O Si O O O Si O O Si Si O O O O O O Hf O O Hf O Hf O Hf O O Hf O O O O O O Hf O O Hf Hf O O Hf O Hf O O O O O O Hf Hf Hf O Hf O Hf Hf O Hf O O O O Hf O O O Hf Hf O O Hf O O O Hf O O Hf O O O Hf O O O O Sn Sr O O O O O O O Sr Sr Sn O Sr Sr O Sr", "tags": "111010011110011110000000011011011100110100001000111110100110100100001011222122221211212122112121111122112111112221121122112212211222121112221221111111111111111111", "positions_angstrom": [[0.533, 8.396, 12.331], [9.819, 9.439, 11.972], [5.941, 6.114, 9.158], [5.727, 4.44, 7.29], [4.898, 8.757, 11.418], [9.86, 3.636, 5.891], [4.069, 10.345, 7.629], [7.754, 7.676, 10.405], [0.677, 1.586, 11.825], [6.819, 3.856, 9.684], [5.9, 7.689, 12.22], [3.89, 1.062, 5.287], [5.192, 7.603, 6.075], [6.002, 1.003, 10.798], [0.816, 4.665, 9.9], [3.232, 5.745, 9.121], [1.593, 5.952, 9.228], [2.062, 2.992, 5.639], [9.553, 6.292, 6.049], [6.739, 4.906, 8.448], [4.602, 10.347, 6.084], [10.162, 10.208, 6.516], [0.714, 2.523, 7.827], [4.682, 3.587, 5.202], [3.867, 2.398, 7.545], [7.955, 6.351, 12.783], [2.209, 1.214, 12.224], [0.279, 1.008, 5.719], [8.864, 2.239, 9.042], [8.536, 8.651, 9.364], [3.622, 2.554, 5.926], [2.761, 6.57, 12.344], [4.86, 1.612, 11.786], [7.532, 7.675, 12.021], [6.201, 0.14, 6.251], [4.479, 6.776, 8.918], [1.33, 7.02, 11.838], [0.602, 1.551, 10.223], [4.22, 1.172, 8.571], [3.227, 1.066, 9.821], [7.399, 4.626, 5.314], [4.439, 8.884, 5.377], [8.222, 4.952, 7.762], [5.248, 6.187, 5.28], [5.694, 1.356, 9.232], [1.017, 6.368, 7.756], [5.783, 4.693, 5.698], [9.318, 7.638, 8.384], [0.258, 5.781, 12.178], [0.055, 4.424, 11.344], [6.021, 9.909, 10.956], [3.337, 1.918, 11.222], [10.086, 0.518, 12.336], [8.778, 4.847, 6.215], [8.403, 8.94, 12.633], [7.301, 9.563, 6.754], [8.658, 9.953, 5.975], [0.452, 3.127, 12.3], [3.874, 9.284, 12.473], [10.303, 7.266, 7.14], [7.384, 1.816, 11.192], [10.142, 0.188, 8.071], [4.367, 7.405, 7.445], [8.066, 2.97, 10.23], [7.586, 9.566, 8.357], [0.325, 8.695, 6.486], [10.347, 1.604, 8.838], [0.586, 2.57, 6.211], [9.004, 4.004, 11.022], [6.732, 8.081, 6.352], [9.518, 9.493, 10.352], [4.42, 7.943, 10.062], [8.044, 9.627, 21.227], [4.544, 6.904, 21.426], [1.045, 8.378, 22.812], [8.999, 4.36, 14.511], [2.786, 1.983, 23.236], [9.791, 0.542, 21.706], [4.537, 4.375, 21.229], [9.791, 5.791, 21.713], [3.052, 2.137, 15.647], [4.546, 8.378, 22.816], [0.437, 10.164, 14.587], [-0.658, 0.315, 19.539], [6.292, 0.54, 21.713], [2.688, 8.338, 19.195], [6.29, 1.98, 23.241], [4.9, 5.154, 17.301], [9.794, 9.674, 23.179], [1.042, 6.904, 21.424], [9.627, 7.108, 15.63], [-0.528, 1.517, 17.556], [1.041, 1.654, 21.42], [4.486, 2.752, 17.685], [8.038, 3.127, 22.817], [1.04, 9.423, 19.097], [2.778, 0.352, 19.556], [6.541, 6.767, 15.535], [6.134, 1.412, 17.649], [5.334, 4.277, 13.982], [1.039, 3.126, 22.813], [6.297, 9.674, 23.189], [2.528, 8.17, 15.278], [3.006, 5.026, 15.414], [2.794, 7.234, 23.236], [4.43, 0.208, 17.502], [2.749, 2.999, 19.352], [4.477, 4.198, 19.124], [4.422, 3.678, 15.654], [9.694, 6.831, 17.986], [9.791, 1.979, 23.237], [2.792, 5.791, 21.711], [8.043, 6.904, 21.425], [2.759, 1.632, 17.789], [1.029, 4.192, 19.059], [8.041, 1.657, 21.424], [8.037, 4.227, 19.168], [9.746, 5.544, 19.632], [2.796, 9.676, 23.187], [9.795, 7.232, 23.24], [9.612, 3.041, 18.925], [8.193, 9.613, 19.129], [4.549, 9.625, 21.231], [4.542, 1.653, 21.427], [6.559, 2.907, 18.987], [8.045, 8.378, 22.814], [6.291, 5.79, 21.714], [9.608, 2.08, 15.806], [0.712, 5.469, 17.548], [2.791, 0.54, 21.71], [6.282, 4.422, 23.19], [1.048, 9.625, 21.226], [8.055, 0.523, 17.633], [4.538, 3.128, 22.815], [6.27, 10.451, 19.501], [-0.66, 8.272, 19.462], [4.348, 9.453, 19.113], [8.033, 4.377, 21.232], [6.296, 7.23, 23.241], [1.039, 4.375, 21.23], [6.363, 6.596, 17.578], [9.784, 4.422, 23.186], [2.787, 4.425, 23.187], [6.284, 5.57, 19.532], [2.85, 5.452, 19.5], [8.17, 6.034, 14.734], [4.192, 6.886, 14.244], [0.646, 8.194, 17.398], [3.133, 3.449, 11.118], [1.129, 0.269, 17.513], [6.19, 2.147, 15.855], [8.142, 5.396, 17.497], [1.129, 2.84, 17.503], [7.847, 7.987, 17.984], [2.816, 6.736, 17.358], [2.882, 0.022, 14.359], [0.593, 8.502, 15.435], [5.031, 7.966, 17.978], [7.893, 2.331, 14.248], [0.8, 3.907, 15.322], [1.314, 7.201, 10.208], [4.785, 4.867, 11.761]]}, "run_times": ["melt and quench of 2 cells with the learned potential PET-MAD, 64 runs (162 atoms): 2,131 to 4,715 s each on 4 vCPUs (AMD EPYC, Intel Xeon).", "r²SCAN relaxation, 127 runs (162 atoms): 116 to 2,075 s each on 16 vCPUs (AMD EPYC, Intel Xeon).", "HSE06 single point, 3 runs (162 atoms): 518 to 958 s each on 16 vCPUs (AMD EPYC)."]}